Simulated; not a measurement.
{"formula": "Y4Zr3O12", "space_group": "P-1", "property": "point defect", "of": {"defect": "Cl on O's site", "site": ["O", "2i", 0.4137, 0.5837, 0.1795]}, "method": {"name": "r²SCAN supercell at one k-point, searched from several starting structures in PBEsol, corrected for its size, and set against HSE06's band edges", "program": "VASP 6.6.1, with our DFT code for the band edges and the permittivity, and pydefect 0.10.1 for the correction", "known_error": "Twenty donors' levels were 0.15 eV from measured ones on average, but the seven deeper than 0.1 eV were 0.4 off and the worst 1.4; formation energies were 0.5 eV off for Schottky and Frenkel pairs, nearly all in halides, and a like calculation of neutral oxygen vacancies was 0.8 eV off."}, "notes": ["The remaining notes are on the crystal's structure and ground state.", "The gap in r²SCAN is typically 20 to 30% too narrow, by our tests."], "caution": "Some of these results are doubtful; see the notes after them.", "values": {"host_band_gap_eV": 5.83, "stable_charges": null, "transition_levels": [{"charges": "+1/0", "above_valence_band_eV": 4.85, "below_conduction_band_eV": 0.98, "kind": "electron localised at the defect"}, {"charges": "0/-1", "above_valence_band_eV": null, "below_conduction_band_eV": null}], "formation_energy_with_fermi_level_at_valence_band_top_eV": {"+1": -1.97, "0": 2.88, "-1": null}, "formation_energy_with_fermi_level_in_mid_gap_eV": 0.94, "growth_for_these_energies": {"favours_the_defect": "most", "chemical_potentials_from_elements_at_0_K_eV": {"Cl": -3.29, "O": -5.5}, "in_equilibrium_with": ["solid Y₂Zr₄O₁₁ from our own calculations", "solid ZrO (structure by analogy)", "solid YOCl from the Materials Project"]}, "unpaired_electrons": {"+1": 0, "0": 1, "-1": 0}, "capture_of_a_carrier": {"charge_before": 0, "captures": "hole", "zero_phonon_line_eV": 4.85, "relaxation_energy_eV": 0.97, "mean_phonon_energy_meV": 66, "huang_rhys_factor": 14.8, "classical_barrier_to_nonradiative_capture_eV": 3.88, "emission_peak_if_radiative_eV": 3.88, "emission_width_at_300_K_eV": 0.64}}, "structure": {"cell": {"a": 6.318, "b": 6.37, "c": 6.552, "alpha": 99.88, "beta": 98.48, "gamma": 99.61}, "sites": [["Y", "2i", 0.3027, 0.1345, 0.6097], ["Y", "2i", 0.3871, 0.6996, 0.8659], ["Zr", "1a", 0, 0, 0], ["Zr", "2i", 0.1518, 0.6025, 0.3301], ["O", "2i", 0.0224, 0.6788, 0.8823], ["O", "2i", 0.0787, 0.9126, 0.3046], ["O", "2i", 0.1716, 0.4303, 0.5746], ["O", "2i", 0.3138, 0.0662, 0.9406], ["O", "2i", 0.4114, 0.8115, 0.5657], ["O", "2i", 0.4137, 0.5837, 0.1795]], "relaxed_in": "r²SCAN", "starting_structure": "a calculated one from the Materials Project"}, "ground_state": {"method": "r²SCAN", "program": "our DFT code", "energy_above_hull_meV_per_atom": 0, "magnetic_order": "none"}, "notes_on_the_results": {"notes": ["Charges from +1 to −3 were calculated, in a supercell of 76 atoms whose images lie 9.7 Å apart. There, at one mean-value k-point, away from Γ, VASP relaxed 21 defect structures with PBEsol, and then, with r²SCAN, the best at each charge that the defect held. A relaxation stops, often at its first step in the second functional, once it is predicted to gain under 4 meV more in the first or 8 meV in the second, and that gain is counted. One that runs out of steps may have up to 50 meV left. The size correction (after Kumagai and Oba) uses a static permittivity of 17 to 22 by axis. Of three sites it is on the one that is lowest at a charge of +1, by 0.17 and 0.18 eV in PBEsol. Its other charges were started only there, and on another site its levels may differ. Of the six sites that O has, only three were calculated.", "Aligned by the mean electrostatic potential, HSE06's valence-band top lies 0.75 eV below r²SCAN's, and its conduction-band bottom 0.37 eV above r²SCAN's, whose gap is 4.70 eV with the supercell's settings. Unless it is said below, a deep level stays put while those edges move, so its depth changes by that edge's shift.", "At the level (+1/0) the electron is localised on a single Zr (one with 1 Cl and 5 O neighbours). Its energy is taken from the orbital that it fills, in the distorted cell with that orbital empty, since r²SCAN would spread it out, and moves with the conduction-band bottom from r²SCAN to HSE06.", "At a charge of +1, it has 1 Zr at 2.41 Å, 3 Y at 2.55 to 2.74 Å and 4 O at 2.76 to 2.93 Å, where O had 1 Zr at 2.06 Å, 3 Y at 2.29 to 2.38 Å and 4 O at 2.70 to 2.91 Å. At a charge of −2, with one unpaired electron and 53% of the atoms' spin on two Zr, it has 1 Zr at 2.43 Å, 3 Y at 2.61 to 2.76 Å and 4 O at 2.72 to 2.87 Å, where O had 1 Zr at 2.06 Å, 3 Y at 2.29 to 2.38 Å and 4 O at 2.70 to 2.91 Å. At a charge of −3, it has 1 Zr at 2.45 Å, 3 Y at 2.62 to 2.77 Å and 4 O at 2.74 to 2.87 Å, where O had 1 Zr at 2.06 Å, 3 Y at 2.29 to 2.38 Å and 4 O at 2.70 to 2.91 Å. At a charge of 0 the defect has the localised electron. 64% of its orbital is on one Zr, with 6% on one Y nearby. The Zr's 5 bonds to O, of 2.04 to 2.15 Å, change by between −0.02 and +0.14 Å, and its bond to Cl, of 2.41 Å, lengthens by 0.02 Å.", "At a charge of 0 the defect can capture a hole from the valence-band top, which frees 4.85 eV. The atoms then move, by 2.1 amu^½ Å in mass-weighted distance, and give 0.97 eV to phonons, so the emission peaks at 3.88 eV. Of that relaxation, 0.33 eV is the correction for the cell's size, mostly for the ions' polarisation beyond it. The motion and its forces are only those within the cell. By the forces that set off that motion, the phonons' mean energy is 66 meV, and so the Huang–Rhys factor is 15. That makes the band 0.59 eV wide at half its height in the cold, and 0.64 eV at 300 K. The two states' parabolas cross 3.9 eV up, which is the classical barrier to capture without light. Any error in HSE06's gap passes into these energies. Stiff modes rule the phonons' mean energy, so the Huang–Rhys factor is a lower bound. The hole is taken from its band's edge, though by this method it first traps itself in this crystal, by 0.74 eV, which would lower the zero-phonon line by as much. In our tests in GaN, this method's emission peaks were 0.15 to 0.9 eV too low.", "At a charge of −2, but for the move of the conduction-band bottom to HSE06's, electrons are bound hardly more deeply than in the perfect crystal, if at all, and may lie on the host. So that charge isn't counted. The closed shell at a charge of −1 came out unstable beside a stable open one, from whose structure it wasn't started. So a lower form or spin of it may have been missed, and its energy and levels aren't settled. By this method an electron also traps itself in the perfect crystal, by 0.49 eV, so no more than the rest of its depth binds it to the defect. Whether a charge more negative than −1 is stable isn't known, since that turns on an energy that this method can't give.", "These numbers aren't settled, and are only for information. The charges that came out stable are +1, 0, −2 and −3. With the Fermi level at the valence-band top, the formation energy came out at 8.14 eV at a charge of −1, 13.06 eV at −2 and 18.16 eV at −3. Counted from the valence-band top, the runs put the level (0/−2) at 5.09 eV and the level (−2/−3) at 5.10 eV.", "Cl₂ and O₂ are taken as no richer than at 1000 K and 1 bar, and all else is at 0 K. With the Fermi level less than 1.97 eV above the valence-band top its energy is below zero, so it would form until it had pushed the Fermi level back.", "Its structure at a charge of −1 isn't described here, and may differ by bonds that are broken or made. Only the nearest neighbours are listed, so longer bonds may be left out. HSE06 often makes so wide a gap too narrow, by a few tenths of an eV or, in the widest, by over 2 eV, so levels may lie further from one edge or both than is given, and one just inside the true gap may be missed. The edges' error also passes into the formation energies of charged states, and of those with a shallow or localised carrier."]}, "run_times": {"this_property": ["Our DFT code, r²SCAN single point (19 atoms, 48 k-points): 14 s on 4 vCPUs (Intel Xeon).", "Our DFT code, HSE06 single point with band energies (19 atoms, 3×3×3 k-mesh, bands at 8 k-points): 1.9 min on 16 vCPUs (Intel Xeon).", "Our DFT code, r²SCAN single point with band energies (19 atoms, 100 k-points, bands at 4 k-points): 33 s on 4 vCPUs (Intel Xeon Platinum 8488C).", "Our DFT code, r²SCAN DFPT Γ-point phonons, permittivity and Born charges with their ground state (19 atoms, 48 k-points, further k-points of its own for the field's response): 32 s on 16 vCPUs (AMD EPYC).", "pydefect, finite-size charge corrections, 28 runs: 2 to 3 s each on 4 vCPUs (AMD EPYC), summing to 63 s.", "Its runs, timed or not, include those on the perfect crystal, and any on an element, but not those behind its hull of competing phases."]}}